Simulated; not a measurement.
{"formula": "VRu2Ir6", "space_group": "C2/m", "property": "orbital make-up of the electronic states", "method": {"name": "r²SCAN, with Löwdin's projections of the states", "program": "our DFT code", "known_error": "In our tests on 61 crystals, our DFT code and VASP agreed within 0.05 eV on a centre and 1 point on a share nine times in ten, but another choice of orbitals often changes a share by 10 to 60% of itself, and typically moves a centre by 0.1 eV, or by 0.3 for an early metal's d and 0.7 for a metal's p."}, "notes": ["Our DFT code projects the states on free atoms' orbitals, made orthogonal by Löwdin's method, and our own script averages over energy, so counts and shares are approximate.", "A shell's centre is the mean energy of the middle 80% of its filled states, over all its element's atoms, and its marks are the means around their 10% and 90% points. Its count includes its share of the bonds, so a formally empty shell has one too.", "Energies are from the Fermi level, and states are counted down to −12 eV, or −17 for V 3d. A shell may have gaps between its marks, so its centre is a mean and needn't be a level. Weight in a distant band can pull a mark far out, and the centre too.", "Densities of states are of both spins, and are converged to about 5%, except beside narrow peaks and in dips. Those at the Fermi level are averaged over about 0.1 eV, so beside a steep edge they take in its tail.", "The rest of the states lies in shells that aren't named, such as most elements' outer s, or in no orbital, as between the atoms. Most metals' empty p shells aren't projected on, so their neighbours' counts and shares take in part of that weight.", "These states are calculated without spin–orbit coupling, which would split Ir 5d."], "structure": {"cell": {"a": 11.438, "b": 3.821, "c": 6.033, "beta": 108.41}, "sites": [["V", "2a", 0, 0, 0], ["Ru", "4i", 0.4439, 0, 0.6668], ["Ir", "4i", 0.1082, 0, 0.6674], ["Ir", "4i", 0.2191, 0, 0.3304], ["Ir", "4i", 0.3389, 0, 0.0023]], "relaxed_in": "r²SCAN", "starting_structure": "a calculated one from the Alexandria database"}, "values": {"filled_shells": {"V 3d": {"electrons_per_atom": 3.8, "centre_eV": -2.35, "lower_mark_eV": -5.6, "upper_mark_eV": -0.4}, "Ru 4d": {"electrons_per_atom": 7.2, "centre_eV": -3.18, "lower_mark_eV": -6.2, "upper_mark_eV": -0.6}, "Ir 5d": {"electrons_per_atom": 7.8, "centre_eV": -3.76, "lower_mark_eV": -6.5, "upper_mark_eV": -0.9}}, "states_at_the_fermi_level_per_eV_per_atom": 0.95, "mean_states_per_eV_per_atom_in_ranges_from_the_fermi_level": {"−1.5 to 0 eV": 1.04, "−0.3 to 0 eV": 1.0, "0 to 0.3 eV": 0.82, "0 to 1.5 eV": 0.91}, "shares_at_the_fermi_level_percent": {"Ir 5d": 58, "Ru 4d": 25, "V 3d": 12, "the rest": 6}, "states_at_the_fermi_level_per_eV_per_atom_of_its_element": {"V 3d": 0.99, "Ru 4d": 1.04, "Ir 5d": 0.82}}, "ground_state": {"method": "r²SCAN", "program": "our DFT code", "energy_above_hull_meV_per_atom": 87, "magnetic_order": "none"}, "notes_on_the_results": {"notes": ["Within 1.5 eV of the Fermi level the density of states, per eV and atom and averaged over about 0.1 eV, is highest (1.41) at the upper end of that range. Within 1.5 eV of the Fermi level it is lowest (0.70) at +0.45 eV."]}, "run_times": {"this_property": ["Our DFT code, r²SCAN single point with density of states (9 atoms, 600 k-points, 3,888-point k-mesh for the density of states): 85 s on 16 vCPUs (Intel Xeon)."]}}